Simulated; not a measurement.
{"material": "amorphous B₅₀Mg₄₀Si₁₀ oxide", "nominal_atomic_percent": {"B": 21.28, "Mg": 17.02, "O": 57.45, "Si": 4.26}, "how_its_cells_were_made": "The learned potential PET-MAD-S 1.6 cooled 6 melts of about 99 atoms (starting temperature 2900 to 3100 K) at 79 to 86 K/ps, with its pressure corrected to DFT's, to 45% of their starting temperature, and then to 300 K in a few ps. VASP, in r²SCAN+rVV10 without spin, then relaxed each glass's atoms and volume at 0 K. Springs kept the hot anions from pairing. So fast a quench leaves more disorder than a real glass has, and the composition may really crystallise or unmix.", "cell": "Number 2 of 6. One cell's values scatter about the glass's.", "atoms_in_the_cell": {"B": 20, "Mg": 17, "O": 55, "Si": 4}, "structure": {"method": "A learned potential's quench, last relaxed in r²SCAN+rVV10 by our DFT code.", "cubic_cell_side_angstrom": 10.188, "positions_angstrom": {"B": [[0.68, 4.38, 4.14], [3.11, 4.71, 8.11], [0.97, 6.92, 0.33], [4.37, 4.09, 2.09], [3.26, 1.47, 0.8], [6.74, 0.04, 4.28], [7.2, 2.11, 9.71], [8.67, 6.69, 6.36], [9.2, 2.86, 3.53], [10.08, 5.17, 8.95], [2.97, 8.67, 4.01], [7.53, 9.56, 9.6], [6.73, 3.95, 1.03], [9.5, 2.75, 8.99], [3.0, 1.03, 6.17], [0.65, 0.41, 7.3], [3.41, 5.59, 0.3], [4.4, 7.8, 0.44], [6.3, 3.62, 6.76], [8.19, 8.49, 2.97]], "Mg": [[1.79, 2.29, 8.48], [9.23, 5.9, 1.77], [9.29, 3.84, 6.56], [0.91, 8.86, 2.73], [9.03, 8.98, 5.46], [6.54, 6.95, 0.92], [7.94, 1.04, 7.1], [1.52, 6.46, 6.22], [4.67, 3.14, 9.08], [3.47, 3.78, 5.49], [5.68, 9.84, 2.08], [2.72, 7.52, 8.63], [7.42, 5.26, 8.59], [1.97, 6.04, 2.81], [4.89, 0.2, 9.57], [3.67, 1.33, 3.34], [6.21, 2.8, 4.27]], "O": [[9.83, 7.08, 5.78], [2.16, 7.57, 3.98], [7.0, 9.16, 3.37], [6.66, 9.77, 0.39], [6.93, 7.11, 8.99], [0.71, 7.24, 1.68], [4.29, 0.87, 1.41], [7.45, 2.88, 6.51], [0.52, 0.08, 1.06], [7.01, 9.6, 8.26], [1.79, 4.82, 4.82], [2.23, 1.95, 1.64], [2.49, 8.25, 6.83], [3.09, 5.88, 7.49], [3.93, 8.68, 9.7], [0.91, 0.27, 8.68], [4.59, 6.42, 0.08], [10.13, 5.92, 10.12], [7.75, 7.78, 6.52], [7.41, 2.83, 0.67], [4.39, 3.43, 3.25], [8.36, 1.8, 9.02], [2.31, 6.46, 0.12], [7.43, 0.13, 5.41], [7.92, 3.09, 3.46], [9.95, 2.09, 2.63], [2.59, 9.79, 3.34], [5.42, 3.79, 5.73], [1.71, 1.02, 6.65], [10.17, 2.56, 7.77], [6.0, 1.75, 9.21], [10.0, 3.39, 4.65], [5.77, 0.88, 3.78], [9.34, 8.92, 3.53], [0.94, 8.1, 9.6], [4.98, 8.08, 1.62], [5.33, 3.83, 1.1], [4.13, 8.68, 4.78], [9.04, 4.17, 9.06], [3.33, 4.52, 9.51], [3.09, 3.47, 7.5], [7.34, 5.15, 1.07], [0.31, 2.52, 10.13], [8.25, 5.49, 6.76], [8.04, 7.47, 2.1], [6.01, 4.12, 8.02], [3.97, 0.22, 6.79], [5.18, 8.1, 7.13], [3.28, 1.64, 9.64], [0.55, 5.35, 7.82], [3.29, 1.85, 5.16], [3.39, 5.02, 1.72], [9.7, 0.02, 6.75], [0.34, 4.91, 2.94], [8.84, 9.27, 9.73]], "Si": [[3.92, 8.81, 6.39], [0.22, 9.51, 9.8], [6.68, 8.06, 7.72], [0.61, 1.74, 1.32]]}}, "density": {"method": "The volume that VASP's r²SCAN+rVV10 gave after the learned potential's quench.", "known_error": "It was 4% from the measured density (root mean square) in 45 oxide glasses and dense films.", "g_per_cm3": 2.55}, "thermal_conductivity": {"method": "Calculated by the harmonic theory of Allen and Feldman, in r²SCAN+rVV10 without spin, by our plane-wave PAW DFT code. That relaxed the cell's atoms again at its volume, to 0.003 eV/Å, and found its force constants by perturbation theory, at 500 eV and Γ. They were interpolated to 4×4×4 wavevectors, with the long-ranged forces of the Born charges. A mode's diffusivity sums its couplings to the others by the heat flux, and we gave that sum's delta function a Gaussian's standard deviation of 1.6 meV, which is four spacings of the lower half of the modes. The modes have Bose–Einstein statistics, and the structure is frozen at every temperature. Anharmonicity, the long free paths of sound waves, any electrons' heat and a film's interfaces are left out.", "known_error": "It usually reads low, and it failed its check on films. For about 55 bulk oxide glasses at room temperature, it gave a median 0.8 of the measured value, and 0.65 to 1.1 for eight in ten. About a quarter of those were measured as diffusivities, which we multiplied by our own heat capacities. For 19 oxide and nitride films the median was 0.8 too, but that range was 0.5 to 1.6, and it predicted the changes between one laboratory's films no better than assuming none. In–Zn and In–Ga–Zn oxides read 0.45 to 0.75, and no oxide of Hf or Zr could be checked. Other temperatures are nearly unchecked, and the cold values can be much lower still, as Si₃N₄'s was at 100 K.", "at_300_k_w_per_m_k": 0.964, "along_x_y_and_z_at_300_k_w_per_m_k": [1.06, 0.966, 0.864], "by_temperature_w_per_m_k": {"100 K": 0.475, "150 K": 0.674, "200 K": 0.806, "250 K": 0.898, "300 K": 0.964, "400 K": 1.05, "500 K": 1.11, "600 K": 1.15}}, "dielectric_response": {"method": "Perturbation theory in r²SCAN+rVV10 by our DFT code, on a shifted 2×2×2 mesh, with the ions' part from the harmonic modes at Γ. One soft mode can dominate that part in a cell.", "known_error": "These weren't themselves checked against measurements. In 356 oxide cells both constants were a median 2% above those of a method in VASP, whose static constant erred by about 25% against measured oxides. That one was 1.6 to 1.8 times too high for five of nine films with much La or Zr, and only 0.4 to 0.6 of the four highest measured constants, those of Nb₂O₅, SrTa₂O₆, LaLuO₃ and a bismuth borate.", "electronic_dielectric_constant": 2.49, "static_dielectric_constant": 7.3, "mean_born_charges_e": {"B": 2.15, "Mg": 2.05, "O": -1.65, "Si": 3.24}}, "run_times": ["r²SCAN+rVV10 relaxation, perturbation theory with a field and Allen–Feldman sums in our DFT code (96 atoms): 315 s on 16 vCPUs (AMD EPYC)."]}